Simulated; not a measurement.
{"series": "The ions of Al(NH2)ₙ, in the gas", "what_changes": "the number of NH2 ligands, n", "about": "These values are gathered from the members' own records, and the series may have further members that aren't given here. A pair of members is compared in the methods that have both. The methods disagree on it if two put it in opposite orders, each by more than any stated margin, and it's otherwise too close to tell if one is within that margin. Signs are counted likewise. A percentage is null where the mean size is within the margin. Agreement between methods doesn't show that they're right.", "quantities": [{"quantity": "the vertical ionisation energy, in eV", "methods_and_checks": ["Single points in PySCF, in a triple-zeta basis with diffuse functions (quadruple zeta for CCSD(T)), on ωB97X-D3(BJ) structures, with a shared spin–orbit shift and, unless the value is vertical, zero-point energy. A member may never have been made. The check that follows covers only the members that are marked as within it. On 58 measured vertical ionisation energies of main-group molecules (all closed-shell, and mostly halides, hydrides and organics), ωB97M-V is off by a mean of 0.14 eV (1.3%), which passes the limit of 3% that was set beforehand, as do its trends."], "members": [{"member": "Al(NH2)", "note": "It's within the check.", "ωB97M-V": 8.55, "PBE0-D3(BJ)": 8.41, "r²SCAN-D4": 8.27, "B2GP-PLYP-D3(BJ)": 8.41, "CCSD(T)": 8.54}, {"member": "Al(NH2)2", "ωB97M-V": 7.57, "PBE0-D3(BJ)": 7.82, "r²SCAN-D4": 7.85, "B2GP-PLYP-D3(BJ)": 7.73, "CCSD(T)": 7.74}, {"member": "Al(NH2)3", "note": "It's within the check.", "ωB97M-V": 9.28, "PBE0-D3(BJ)": 8.83, "r²SCAN-D4": 8.52, "B2GP-PLYP-D3(BJ)": 9.21, "CCSD(T)": 9.42}], "agreement": {"margin": 0.05, "all methods": {"on_each_member's_sign": {"agree": 3, "disagree": 0}, "on_each_pair's_order": {"agree": 3, "disagree": 0}}, "PBE0-D3(BJ) against ωB97M-V": {"on_each_member's_sign": {"agree": 3, "disagree": 0}, "on_each_pair's_order": {"agree": 3, "disagree": 0}, "mean_difference": -0.113, "mean_absolute_difference_as_percent_of_the_mean_size": 3.3, "mean_absolute_difference_in_changes_between_members_as_percent_of_their_mean_size": 40.9}, "r²SCAN-D4 against ωB97M-V": {"on_each_member's_sign": {"agree": 3, "disagree": 0}, "on_each_pair's_order": {"agree": 3, "disagree": 0}, "mean_difference": -0.253, "mean_absolute_difference_as_percent_of_the_mean_size": 5.2, "mean_absolute_difference_in_changes_between_members_as_percent_of_their_mean_size": 60.8}, "B2GP-PLYP-D3(BJ) against ωB97M-V": {"on_each_member's_sign": {"agree": 3, "disagree": 0}, "on_each_pair's_order": {"agree": 3, "disagree": 0}, "mean_difference": -0.0167, "mean_absolute_difference_as_percent_of_the_mean_size": 1.5, "mean_absolute_difference_in_changes_between_members_as_percent_of_their_mean_size": 17.5}, "CCSD(T) against ωB97M-V": {"on_each_member's_sign": {"agree": 3, "disagree": 0}, "on_each_pair's_order": {"agree": 3, "disagree": 0}, "mean_difference": 0.1, "mean_absolute_difference_as_percent_of_the_mean_size": 1.3, "mean_absolute_difference_in_changes_between_members_as_percent_of_their_mean_size": 10.5}}}, {"quantity": "the adiabatic ionisation energy, in eV", "methods_and_checks": ["Single points in PySCF, in a triple-zeta basis with diffuse functions (quadruple zeta for CCSD(T)), on ωB97X-D3(BJ) structures, with a shared spin–orbit shift and, unless the value is vertical, zero-point energy. A member may never have been made. Each ion has the lowest form that any start reached. Other isomers weren't searched for, and may lie lower. The check that follows covers only the members that are marked as within it. On 34 measured adiabatic ionisation energies of main-group molecules (mostly small hydrides, halides and alkyls, and none of Ga, In, Sn or Zn), ωB97M-V is off by a mean of 0.16 eV (1.6%), which passes the limit of 3% that was set beforehand, as do its trends."], "members": [{"member": "Al(NH2)", "ωB97M-V": 8.49, "PBE0-D3(BJ)": 8.34, "r²SCAN-D4": 8.2, "B2GP-PLYP-D3(BJ)": 8.34, "CCSD(T)": 8.48}, {"member": "Al(NH2)2", "ωB97M-V": 6.47, "PBE0-D3(BJ)": 6.71, "r²SCAN-D4": 6.77, "B2GP-PLYP-D3(BJ)": 6.61, "CCSD(T)": 6.65}, {"member": "Al(NH2)3", "ωB97M-V": 8.99, "PBE0-D3(BJ)": 8.76, "r²SCAN-D4": 8.56, "B2GP-PLYP-D3(BJ)": 8.96, "CCSD(T)": 9.04}], "agreement": {"margin": 0.05, "all methods": {"on_each_member's_sign": {"agree": 3, "disagree": 0}, "on_each_pair's_order": {"agree": 3, "disagree": 0}}, "PBE0-D3(BJ) against ωB97M-V": {"on_each_member's_sign": {"agree": 3, "disagree": 0}, "on_each_pair's_order": {"agree": 3, "disagree": 0}, "mean_difference": -0.0467, "mean_absolute_difference_as_percent_of_the_mean_size": 2.6, "mean_absolute_difference_in_changes_between_members_as_percent_of_their_mean_size": 18.7}, "r²SCAN-D4 against ωB97M-V": {"on_each_member's_sign": {"agree": 3, "disagree": 0}, "on_each_pair's_order": {"agree": 3, "disagree": 0}, "mean_difference": -0.14, "mean_absolute_difference_as_percent_of_the_mean_size": 4.3, "mean_absolute_difference_in_changes_between_members_as_percent_of_their_mean_size": 29.0}, "B2GP-PLYP-D3(BJ) against ωB97M-V": {"on_each_member's_sign": {"agree": 3, "disagree": 0}, "on_each_pair's_order": {"agree": 3, "disagree": 0}, "mean_difference": -0.0133, "mean_absolute_difference_as_percent_of_the_mean_size": 1.3, "mean_absolute_difference_in_changes_between_members_as_percent_of_their_mean_size": 11.5}, "CCSD(T) against ωB97M-V": {"on_each_member's_sign": {"agree": 3, "disagree": 0}, "on_each_pair's_order": {"agree": 3, "disagree": 0}, "mean_difference": 0.0733, "mean_absolute_difference_as_percent_of_the_mean_size": 1.0, "mean_absolute_difference_in_changes_between_members_as_percent_of_their_mean_size": 7.5}}}, {"quantity": "the peak of the total cross section for ionisation by electrons, in Å²", "methods_and_checks": ["The binary-encounter-Bethe (BEB) model, on PySCF's Hartree–Fock orbitals with its threshold moved to DFT's ionisation energy, or on G₀W₀'s levels from ωB97X-D3(BJ). Both have core potentials beyond Ne. On 13 measured peak cross sections of main-group molecules (etchants, CO2 and halides of Si, Ga, Ge and Sn), BEB on Hartree–Fock's levels is off by a mean of 1.54 Å² (20.6%), and it misses the limits that were set beforehand (20% in values, 50% in their differences, and 85% of those with the right sign). On those 13, BEB on G₀W₀'s levels is off by 22.7%, and misses the limits too. On 7 more (alcohols, oxides of nitrogen and C2H2), which are too few to judge, the two are off by 12.5% and 20.6%, or 16.1% and 19.5% with a rough value for SiMe4."], "members": [{"member": "Al(NH2)", "BEB on Hartree–Fock's levels": 6.27, "BEB on G₀W₀'s levels": 6.68}, {"member": "Al(NH2)2", "BEB on Hartree–Fock's levels": 8.4, "BEB on G₀W₀'s levels": 9.13}, {"member": "Al(NH2)3", "BEB on Hartree–Fock's levels": 10.8, "BEB on G₀W₀'s levels": 11.5}], "agreement": {"BEB on G₀W₀'s levels against BEB on Hartree–Fock's levels": {"on_each_member's_sign": {"agree": 3, "disagree": 0}, "on_each_pair's_order": {"agree": 3, "disagree": 0}, "mean_difference": 0.613, "mean_absolute_difference_as_percent_of_the_mean_size": 7.2, "mean_absolute_difference_in_changes_between_members_as_percent_of_their_mean_size": 7.1}}}, {"quantity": "the mean static electronic polarisability, in Å³", "methods_and_checks": ["ωB97M-V without its VV10 term, in PySCF, with all electrons in x2c-TZVPPall and diffuse functions. The polarisability is the electronic part alone, from the dipole in small static fields. The check that follows covers only the members that are marked as within it. On 16 measured polarisabilities (of hydrides, halides, three metallocenes and OsO4), ωB97M-V is off by a mean of 0.31 Å³ (3.6%), which passes the limit of 6% that was set beforehand, as do its trends."], "members": [{"member": "Al(NH2)", "ωB97M-V": 7.92}, {"member": "Al(NH2)2", "ωB97M-V": 8.39}, {"member": "Al(NH2)3", "ωB97M-V": 7.77}]}]}